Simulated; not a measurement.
{"formula": "BaPdZnGe2", "space_group": "I-4m2", "property": "plasma frequency and Fermi velocity", "method": {"name": "r²SCAN", "program": "The DFT code and BoltzTraP2 26.3.1", "known_error": "In our tests on 28 metals, its plasma frequencies missed the measured ones by 13% in the median and were mostly too high, most of all in the magnets Fe and FeSn, at 1.7 and 2.6 times the measured."}, "notes": ["BoltzTraP2 interpolated the bands from 180 irreducible k-points. The sums over the Fermi surface are at 300 K, without spin–orbit coupling. The plasma frequency is Drude's, unscreened. All electrons are taken to have one mean free path λ, which isn't calculated. Correlations that make electrons heavier are left out."], "values": {"plasma_frequency_eV": 4.86, "rms_fermi_velocity_1e5_m_per_s": 7.4, "resistivity_times_mean_free_path_1e-16_ohm_m2": 15.9, "lowest_plasma_frequency_eV": 4.63, "highest_plasma_frequency_eV": 5.31, "resistivity_times_mean_free_path_along_best_axis_1e-16_ohm_m2": 15.3, "resistivity_times_mean_free_path_along_worst_axis_1e-16_ohm_m2": 16.2}, "structure": {"cell": {"a": 4.455, "c": 10.749}, "sites": [["Ba", "2a", 0, 0, 0], ["Pd", "2c", 0, 0.5, 0.25], ["Zn", "2d", 0, 0.5, 0.75], ["Ge", "4e", 0, 0, 0.3728]], "relaxed_in": "r²SCAN", "starting_structure": "a calculated one from the Alexandria database"}, "ground_state": {"method": "r²SCAN", "program": "dft", "energy_above_hull_meV_per_atom": 58, "magnetic_order": "none"}, "notes_on_the_results": {"notes": ["The plasma frequency is 4.63 eV in the ab plane and 5.31 along c, with a root mean square of 4.86. On their own k-mesh, these sums have 0.35 states per eV and atom at the Fermi level.", "The resistivity times λ is 16.2 × 10⁻¹⁶ Ω m² in the ab plane and 15.3 along c, with a harmonic mean of 15.9."]}, "run_times": {"this_property": ["r²SCAN single point with band energies, 3 runs (5 atoms, 400 k-points): from 16 s (bands at 89 k-points) to 27 s (bands at 320 k-points) on 4 vCPUs (AMD EPYC), summing to 69 s.", "BoltzTraP2, band interpolation and Boltzmann transport, 2 runs (5 atoms, 3 bands): 8 s (89 irreducible k-points) and 12 s (180 irreducible k-points) on 4 vCPUs (Intel Xeon).", "Together these used 5.9 vCPU-minutes."]}}